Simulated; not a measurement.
{"formula": "Sn3GeSe4", "space_group": "Pm", "property": "infrared spectrum", "method": {"name": "r²SCAN+rVV10, from the harmonic vibrations at Γ and the Born charges, with the response to a field in r²SCAN", "program": "dft", "known_error": "In our tests of r²SCAN on 200 measured infrared and Raman lines of 41 crystals, half of the frequencies were within 1.6% and nine in ten within 7%, soft ones worst, but no intensity was compared with a measurement."}, "notes": ["By symmetry, the optical modes are 14A′ + 7A″, seen in both Raman and infrared spectra.", "Only a few kinds of bond are examined in naming a mode's motion, so it may also stretch others.", "The lines are at their harmonic, transverse frequencies. Stability away from Γ wasn't calculated. Intensities are areas, averaged over directions and for a mole of the formula as it's written. A relative one has the largest as 100. Brackets give the direction of the field that is absorbed. Only the main shares of the kinetic energy are given.", "The values leave out spin–orbit coupling."], "caution": "The crystal's structure or ground state is in some doubt; see the notes after the results.", "structure": {"cell": {"a": 4.579, "b": 4.039, "c": 11.367, "beta": 90.19}, "sites": [["Sn", "1a", 0, 0, 0], ["Sn", "1a", 0.2706, 0, 0.4906], ["Sn", "1b", 0.4959, 0.5, 0.7297], ["Ge", "1b", 0.7556, 0.5, 0.2351], ["Se", "1a", 0.3972, 0, 0.2528], ["Se", "1a", 0.8991, 0, 0.7574], ["Se", "1b", 0.4025, 0.5, 0.9668], ["Se", "1b", 0.8691, 0.5, 0.4547]], "relaxed_in": "r²SCAN+rVV10", "starting_structure": "a calculated one from the Open Quantum Materials Database"}, "values": {"infrared_active_lines": 21, "strongest_line_cm-1": 125, "its_intensity_km_per_mol": 920, "total_intensity_km_per_mol": 3015, "highest_polar_longitudinal_frequency_cm-1": 217, "lines": [{"frequency_cm-1": 35, "symmetry": "A″ (∥ b)", "relative_intensity": 0, "raman_active": true, "kinetic_energy": "Sn 50%, Se 39%"}, {"frequency_cm-1": 36, "symmetry": "A′ (⊥ b)", "relative_intensity": 0, "raman_active": true, "kinetic_energy": "Sn 57%, Se 34%"}, {"frequency_cm-1": 55, "symmetry": "A″ (∥ b)", "relative_intensity": 0, "raman_active": true, "kinetic_energy": "Sn 76%, Se 22%"}, {"frequency_cm-1": 55, "symmetry": "A′ (⊥ b)", "relative_intensity": 0, "raman_active": true, "kinetic_energy": "Sn 44%, Se 39%, Ge 17%"}, {"frequency_cm-1": 65, "symmetry": "A″ (∥ b)", "relative_intensity": 1, "raman_active": true, "kinetic_energy": "Sn 44%, Ge 32%, Se 24%"}, {"frequency_cm-1": 65, "symmetry": "A′ (⊥ b)", "relative_intensity": 1, "raman_active": true, "kinetic_energy": "Sn 64%, Se 29%"}, {"frequency_cm-1": 71, "symmetry": "A′ (⊥ b)", "relative_intensity": 3, "raman_active": true, "kinetic_energy": "Sn 63%, Se 35%"}, {"frequency_cm-1": 80, "symmetry": "A′ (⊥ b)", "relative_intensity": 4, "raman_active": true, "kinetic_energy": "Se 43%, Sn 37%, Ge 20%"}, {"frequency_cm-1": 85, "symmetry": "A′ (⊥ b)", "relative_intensity": 4, "raman_active": true, "kinetic_energy": "Sn 42%, Se 37%, Ge 21%"}, {"frequency_cm-1": 125, "symmetry": "A″ (∥ b)", "relative_intensity": 100, "raman_active": true, "kinetic_energy": "Se 60%, Sn 36%"}, {"frequency_cm-1": 134, "symmetry": "A″ (∥ b)", "relative_intensity": 24, "raman_active": true, "kinetic_energy": "Se 54%, Ge 35%", "motion": "stretches Ge–Se"}, {"frequency_cm-1": 137, "symmetry": "A′ (⊥ b)", "relative_intensity": 71, "raman_active": true, "kinetic_energy": "Se 67%, Sn 31%"}, {"frequency_cm-1": 140, "symmetry": "A″ (∥ b)", "relative_intensity": 0, "raman_active": true, "kinetic_energy": "Se 79%, Sn 20%"}, {"frequency_cm-1": 146, "symmetry": "A″ (∥ b)", "relative_intensity": 0, "raman_active": true, "kinetic_energy": "Se 80%, Sn 16%"}, {"frequency_cm-1": 149, "symmetry": "A′ (⊥ b)", "relative_intensity": 30, "raman_active": true, "kinetic_energy": "Sn 50%, Se 48%"}, {"frequency_cm-1": 152, "symmetry": "A′ (⊥ b)", "relative_intensity": 33, "raman_active": true, "kinetic_energy": "Se 72%, Sn 28%"}, {"frequency_cm-1": 160, "symmetry": "A′ (⊥ b)", "relative_intensity": 6, "raman_active": true, "kinetic_energy": "Se 67%, Sn 30%"}, {"frequency_cm-1": 163, "symmetry": "A′ (⊥ b)", "relative_intensity": 10, "raman_active": true, "kinetic_energy": "Se 78%, Sn 21%"}, {"frequency_cm-1": 170, "symmetry": "A′ (⊥ b)", "relative_intensity": 23, "raman_active": true, "kinetic_energy": "Se 62%, Sn 21%, Ge 17%"}, {"frequency_cm-1": 187, "symmetry": "A′ (⊥ b)", "relative_intensity": 9, "raman_active": true, "kinetic_energy": "Se 52%, Ge 43%", "motion": "stretches Ge–Se"}, {"frequency_cm-1": 210, "symmetry": "A′ (⊥ b)", "relative_intensity": 7, "raman_active": true, "kinetic_energy": "Se 53%, Ge 37%", "motion": "stretches Ge–Se"}]}, "ground_state": {"method": "r²SCAN+rVV10", "program": "dft", "energy_above_hull_meV_per_atom": 14, "magnetic_order": "none"}, "notes_on_the_results": {"notes": ["The Born charges, as means over directions and each element's atoms, are 3.53 for Sn, 2.78 for Ge and −3.34 for Se. A line's dipole needn't follow from the mean Born charges, since their principal values run from 1.58 to 3.50 for Ge and from −4.15 to −2.11 for Se.", "The remaining notes are on the crystal's structure and ground state.", "At its size, the gap in r²SCAN+rVV10 is typically 20 to 40% too narrow, by our tests, and can be under half the real one."]}, "run_times": {"this_property": ["r²SCAN+rVV10 finite-difference Γ-point phonons with their ground state (8 atoms, 100 k-points): 87 s on 16 vCPUs (AMD EPYC).", "r²SCAN DFPT permittivity and Born charges with their ground state (8 atoms, 100 k-points, 840-point k-mesh for the density and further k-points of its own for the field's response): 3.2 min on 16 vCPUs (AMD EPYC).", "Together these used 74 vCPU-minutes."]}}